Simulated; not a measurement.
{"formula": "Ba3Al10TiO20", "space_group": "C2/m", "property": "phonon spectrum", "method": {"name": "harmonic phonons by finite displacements in r²SCAN", "program": "The DFT code for the forces and phonopy 4.13 for the interpolation, with our own scripts for the force constants and sums", "known_error": "In our tests of r²SCAN on insulators without moments, the highest optical frequency at Γ, without any longitudinal shift, was typically 1.3% from the measured one (91 crystals) and the entropy at 298 K 1.2% (62), with nine in ten within about 6 and 4%, but one soft polar mode was 30% too low."}, "notes": ["The force constants are from frozen waves at 6 distinct wavevectors, on a superlattice that is at least 9 Å across.", "The LO–TO splitting is from Born charges and ε∞ found by perturbation theory with r²SCAN.", "The optical frequencies at Γ are without the shift of the longitudinal modes.", "On a superlattice under 10 Å across the displacements may be off by 5% or more, since it has few of the long waves on which they rest.", "The sums over the modes are given whether or not the crystal survives to each temperature, and leave out anharmonicity and thermal expansion.", "An instability between the calculated wavevectors could be missed, as could a weak one to a uniform strain.", "The Debye temperature is that of a Debye spectrum with the same mean frequency, and can lie far from the usual one, which rests on the sound waves.", "The dispersion's lines are in the reciprocal axes of the conventional cell, and run from Γ up to the wave that doubles the primitive cell. A point with * is interpolated, which is least sure for the lowest branches, and can make a real mode imaginary. At ζ = 0 the longitudinal modes have their shift for that direction. On a superlattice under 10 Å across, a low mode with * can be off by half or more, as one was in our test of HfVGe. Only the lowest and the highest modes are listed, and … stands for the rest.", "Wavevectors q are in the reciprocal axes of the conventional cell.", "The remaining notes are on the crystal's structure and ground state.", "In a wide-gap oxide of Ti, V, Nb, Ta, Mo or W, the gap in r²SCAN is typically 0 to 15% below the measured edge of absorption, by our tests."], "values": {"has_imaginary_modes": false, "highest_frequency_cm-1": 988, "optical_frequencies_at_gamma_cm-1": [68, 74, 81, 81, 89, 105, 109, 121, 135, 148, 154, 157, 162, 170, 174, 185, 191, 198, 204, 209, 218, 221, 227, 236, 244, 257, 271, 273, 275, 279, 280, 280, 289, 299, 306, 306, 319, 325, 337, 341, 349, 350, 364, 365, 372, 376, 377, 400, 401, 421, 427, 427, 438, 441, 441, 457, 471, 472, 479, 486, 518, 522, 523, 527, 532, 553, 554, 567, 576, 583, 591, 611, 631, 634, 642, 666, 668, 672, 674, 690, 699, 711, 716, 728, 729, 738, 758, 762, 822, 826, 828, 839, 847, 854, 855, 890, 911, 935, 942], "highest_longitudinal_frequency_at_gamma_cm-1": 986, "frequencies_at_zone_boundary_cm-1": {"q = (1, 0, 0)": [50, 60, 70, 75, 76, 77, 92, 96, 97, 115, 120, 128, 129, 139, 140, 150, 171, 175, 180, 182, 197, 209, 210, 212, 223, 240, 247, 258, 263, 270, 271, 278, 278, 280, 285, 294, 302, 307, 310, 322, 329, 338, 340, 343, 352, 363, 368, 372, 376, 380, 398, 412, 419, 426, 430, 435, 436, 439, 462, 470, 474, 476, 498, 512, 532, 532, 533, 539, 542, 563, 564, 583, 589, 607, 608, 636, 644, 655, 656, 664, 669, 693, 697, 704, 708, 717, 719, 738, 750, 752, 807, 824, 824, 825, 834, 837, 867, 889, 892, 899, 923, 988], "q = (1, 0, 1/2)": [51, 62, 80, 81, 82, 84, 98, 111, 124, 128, 136, 149, 156, 162, 162, 172, 182, 185, 191, 193, 196, 213, 216, 224, 229, 235, 236, 244, 259, 264, 267, 270, 277, 285, 288, 294, 302, 304, 312, 312, 317, 320, 342, 344, 350, 356, 362, 363, 373, 383, 384, 388, 390, 421, 425, 431, 433, 443, 447, 451, 458, 462, 471, 480, 500, 506, 515, 535, 558, 561, 580, 584, 622, 635, 641, 643, 645, 661, 675, 676, 680, 682, 697, 712, 720, 726, 726, 736, 758, 770, 802, 821, 826, 827, 846, 846, 877, 882, 905, 909, 919, 924], "q = (1/2, 1/2, 1/2)": [57, 70, 70, 82, 83, 86, 106, 112, 121, 137, 142, 146, 151, 154, 171, 173, 176, 183, 192, 202, 203, 206, 210, 224, 226, 232, 240, 246, 259, 268, 276, 281, 281, 282, 286, 294, 296, 301, 306, 311, 317, 328, 339, 342, 345, 355, 365, 365, 369, 374, 377, 398, 403, 404, 408, 420, 434, 438, 447, 454, 472, 474, 482, 494, 496, 504, 518, 541, 546, 551, 576, 588, 615, 624, 643, 649, 660, 663, 666, 668, 684, 689, 697, 710, 719, 722, 734, 743, 751, 775, 796, 820, 825, 828, 844, 847, 878, 882, 904, 911, 916, 927], "q = (1/2, 1/2, 0)": [58, 60, 63, 65, 71, 82, 90, 99, 105, 112, 128, 131, 135, 143, 150, 160, 166, 172, 177, 182, 191, 204, 213, 221, 224, 234, 242, 251, 256, 264, 266, 273, 278, 281, 284, 295, 307, 314, 318, 318, 329, 339, 341, 346, 347, 362, 366, 376, 378, 385, 388, 402, 425, 425, 428, 433, 447, 448, 450, 469, 483, 487, 496, 513, 524, 527, 540, 540, 545, 561, 563, 581, 583, 587, 623, 637, 649, 650, 662, 668, 669, 675, 698, 706, 714, 716, 723, 728, 753, 762, 773, 822, 829, 833, 846, 851, 864, 874, 896, 896, 950, 965], "q = (0, 0, 1/2)": [67, 68, 68, 79, 83, 83, 107, 117, 122, 131, 144, 153, 153, 154, 159, 172, 174, 180, 187, 189, 190, 201, 209, 232, 239, 245, 249, 249, 259, 266, 276, 283, 283, 283, 287, 288, 289, 302, 319, 326, 326, 328, 329, 329, 347, 357, 358, 359, 362, 376, 388, 395, 403, 405, 412, 419, 434, 438, 445, 448, 454, 483, 490, 490, 498, 513, 519, 535, 546, 548, 578, 587, 611, 625, 648, 653, 658, 663, 665, 666, 679, 681, 702, 714, 722, 728, 734, 737, 757, 771, 802, 819, 822, 824, 844, 853, 875, 877, 905, 911, 921, 924]}, "dispersion_cm-1": {"(ζ, 0, 0)": {"ζ = 0": [0, 0, 0, 68, 74, 81, 82, 94, 105, 109, 121, 143, 148, 154, 162, 165, 170, "…", 855, 890, 911, 942, 986], "ζ = 1/2*": [43, 43, 58, 67, 77, 83, 83, 95, 99, 108, 127, 131, 138, 139, 148, "…", 872, 891, 908, 934, 987], "ζ = 1": [50, 60, 70, 75, 76, 77, 92, 96, 97, 115, 120, 128, 129, 139, 140, "…", 889, 892, 899, 923, 988]}, "(0, ζ, 0)": {"ζ = 0": [0, 0, 0, 69, 74, 81, 81, 89, 109, 121, 122, 135, 151, 154, 157, 165, 170, "…", 890, 908, 911, 935, 947], "ζ = 1/2*": [51, 60, 64, 70, 72, 81, 85, 94, 107, 109, 119, 135, 139, 141, 152, "…", 894, 896, 904, 929, 969], "ζ = 1": [50, 60, 70, 75, 76, 77, 92, 96, 97, 115, 120, 128, 129, 139, 140, "…", 889, 892, 899, 923, 988]}, "(0, 0, ζ)": {"ζ = 0": [0, 0, 0, 68, 74, 81, 82, 97, 105, 109, 121, 139, 148, 154, 162, 167, 170, "…", 890, 895, 911, 942, 947], "ζ = 1/4*": [63, 64, 70, 74, 74, 81, 96, 109, 111, 124, 126, 143, 147, 159, 160, "…", 885, 893, 912, 931, 939], "ζ = 1/2": [67, 68, 68, 79, 83, 83, 107, 117, 122, 131, 144, 153, 153, 154, 159, 172, "…", 877, 905, 911, 921, 924]}}, "density_of_states": {"bin_width_cm-1": 50, "percent_of_modes": [0, 7, 6, 7, 7, 8, 8, 7, 7, 5, 5, 4, 4, 6, 5, 3, 5, 3, 3, 0]}, "mean_frequency_cm-1": 436, "mean_frequency_by_element_cm-1": {"Ba": 100, "Al": 463, "Ti": 324, "O": 479}, "debye_temperature_of_the_mean_frequency_K": 837, "widest_gap_cm-1": 12, "branch_groups": [{"branches": 91, "range_cm-1": [0, 807], "kinetic_energy_percent": {"O": 57, "Al": 30}}, {"branches": 11, "range_cm-1": [819, 988], "kinetic_energy_percent": {"O": 76, "Al": 24}}], "zero_point_energy_meV_per_atom": 81.1, "vibrational_free_energy_meV_per_atom": {"50 K": 81, "100 K": 80, "200 K": 72, "298 K": 59, "600 K": -16, "1000 K": -168}, "vibrational_entropy_J_per_K_mol_atoms": {"50 K": 1.1, "100 K": 3.8, "200 K": 10.3, "298 K": 16.3, "600 K": 30.3, "1000 K": 42.2}, "isochoric_heat_capacity_J_per_K_mol_atoms": {"50 K": 2.3, "100 K": 6.2, "200 K": 12.9, "298 K": 17.2, "600 K": 22.3, "1000 K": 23.9}, "isochoric_specific_heat_at_298_K_J_per_g_K": 0.556, "mean_on_site_force_constant_N_per_m": {"Ba": 104, "Al": 418, "Ti": 384, "O": 270}, "rms_displacement_along_one_axis_at_298_K_Å": {"Ba": 0.089, "Al": 0.065, "Ti": 0.065, "O": 0.082}, "rms_displacement_along_one_axis_at_0_K_Å": {"Ba": 0.038, "Al": 0.043, "Ti": 0.039, "O": 0.055}, "rms_displacement_by_axis_at_298_K_Å": {"Ba": {"a": 0.082, "b": 0.096, "c": 0.095}, "Al": {"a": 0.067, "b": 0.064, "c": 0.063}, "Ti": {"a": 0.073, "b": 0.065, "c": 0.054}, "O": {"a": 0.085, "b": 0.08, "c": 0.082}}}, "structure": {"cell": {"a": 15.604, "b": 11.39, "c": 4.982, "beta": 107.88}, "sites": [["Ba", "2a", 0, 0, 0], ["Ba", "4i", 0.2785, 0, 0.2514], ["Al", "4h", 0, 0.3637, 0.5], ["Al", "8j", 0.1366, 0.2863, 0.1637], ["Al", "8j", 0.1466, 0.1396, 0.6589], ["Ti", "2b", 0, 0.5, 0], ["O", "4i", 0.1061, 0, 0.5339], ["O", "4i", 0.4372, 0, 0.6066], ["O", "8j", 0.071, 0.3769, 0.8875], ["O", "8j", 0.0849, 0.2552, 0.4328], ["O", "8j", 0.1387, 0.1509, 0.0015], ["O", "8j", 0.2392, 0.3563, 0.3111]], "relaxed_in": "r²SCAN", "starting_structure": "a calculated one from the Materials Project"}, "ground_state": {"method": "r²SCAN", "program": "dft", "energy_above_hull_meV_per_atom": 9, "magnetic_order": "none"}, "notes_on_the_results": {"notes": ["The zone's boundary is listed only where a wave doubles the cell. The softest mode there has 69% of its kinetic energy on Ba and 21% on O, and moves the atoms mostly along b. Ba moves furthest."]}, "run_times": {"this_property": ["r²SCAN single point (34 atoms, 24 k-points): 26 s on 4 vCPUs (AMD EPYC).", "r²SCAN single point, 250 runs: from 8 s (34 atoms, 24 k-points) to 24 s (68 atoms, 12 k-points) on 16 vCPUs (AMD EPYC), summing to 68 min.", "r²SCAN DFPT permittivity and Born charges with their ground state (34 atoms, 24 k-points, further k-points of its own for the field's response): 23 s on 16 vCPUs (AMD EPYC).", "phonopy, phonon spectrum and thermal properties from given force constants (34 atoms): 12 s on 4 vCPUs (AMD EPYC).", "phonopy, phonon density of states from given force constants (34 atoms): 5 s on 4 vCPUs (AMD EPYC).", "phonopy, phonon dispersion from given force constants (34 atoms): 2 s on 4 vCPUs (AMD EPYC).", "Together these used 18 vCPU-hours."]}}